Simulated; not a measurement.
{"formula": "NaNO2", "space_group": "Imm2", "property": "the elastic constants, and the bulk, shear and Young's moduli", "method": {"name": "small strains, starting from the crystal as relaxed in PBE", "program": "our DFT code", "run_in": "PBE", "as_run": ["Our DFT code strained the relaxed crystal, in PBE."], "by_quantity": ["bulk modulus: PBE, Hill's mean"], "in_general": "The cell is strained slightly along each independent direction, its atoms are relaxed, and the elastic constants are read from the stresses, in the ground state's own method and magnetic order. The moduli are Hill's means for a dense polycrystal at 0 K. They say how a perfect crystal gives at first, and nothing of when it yields or breaks. Our DFT code, VASP or ABINIT gives the forces and stresses, and our own scripts fit the constants to them. Outside our DFT code they also relax the atoms, and they correct VASP's stress for its cutoff."}, "notes": ["Our DFT code strained the relaxed crystal, in PBE."], "structure": {"cell": {"a": 3.66, "b": 5.475, "c": 5.617}, "sites": [["Na", "2a", 0, 0, 0], ["N", "2a", 0, 0, 0.4622], ["O", "4d", 0, 0.1945, 0.5843]], "relaxed_in": "PBE", "starting_structure": "a measured one from the Crystallography Open Database"}, "values": {"bulk_modulus_in_GPa": 24, "shear_modulus_in_GPa": 11, "Young's_modulus_in_GPa": 29}, "notes_on_the_results": {"notes": ["Elastic constants in GPa (atoms relaxed under strains of about 1%, x along a and y in the plane of a and b): C₁₁ = 28.5, C₁₂ = 15.5, C₁₃ = 11.9, C₂₂ = 58.5, C₂₃ = 13.8, C₃₃ = 56.1, C₄₄ = 11.8, C₅₅ = 5.8, C₆₆ = 10.0.", "A polycrystal, by Hill's mean: bulk modulus 23.8 GPa, shear modulus 11.2 GPa, Young's modulus 29.0 GPa, Poisson's ratio 0.30."]}, "run_times": {"this_calculation": ["Our DFT code, PBE relaxation in a fixed cell for the elastic constants, 6 runs (4 atoms, 320 k-points): from 6 s to 12 s (both of those: 5 steps) on 4 vCPUs, summing to 52 s."]}}